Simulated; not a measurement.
{"formula": "CsKLiI3", "space_group": "Cmcm", "property": "effective masses", "method": {"name": "r²SCAN+rVV10 without spin–orbit coupling or phonons, as the bare bands' conductivity masses, averaged over each edge's carriers at 300 K", "program": "The DFT code and BoltzTraP2 26.3.1", "known_error": "In our tests against HSE06 with spin–orbit coupling, r²SCAN's mean masses were 8% off for the electrons of 12 semiconductors and 13% off for the holes of nine, which were mostly too light."}, "notes": ["A carrier's mass is the harmonic mean over directions.", "The distance to the next band is the least at one k-point, among the states within 0.1 eV of the edge.", "Spin–orbit coupling on its heavy atoms can change the masses markedly.", "The remaining notes are on the crystal's structure and ground state.", "The gap of a halide in r²SCAN+rVV10 is typically 25 to 35% too narrow, by our tests.", "With spin–orbit coupling a gap in r²SCAN+rVV10 is usually too narrow, so it needn't be nearer the real one than the gap without."], "values": {"electron_mass_mₑ": 0.35, "electron_masses_by_direction_mₑ": {"along a": 0.33, "along c": 0.36, "along b": 0.37}, "electron_density_of_states_mass_mₑ": 0.35, "effective_density_of_conduction_states_at_300_K_per_cm3": 5.1e+18, "conduction_bottom_at": "Γ", "distance_to_the_next_conduction_band_eV": 0.45, "hole_mass_mₑ": 2.6, "hole_masses_by_direction_mₑ": {"along a": 1.3, "along b": 3.2, "along c": 20}, "hole_density_of_states_mass_mₑ": 3.3, "effective_density_of_valence_states_at_300_K_per_cm3": 1.5e+20, "valence_top_at": "Γ", "distance_to_the_next_valence_band_eV": 0.0}, "structure": {"cell": {"a": 4.886, "b": 16.067, "c": 12.97}, "sites": [["Cs", "4c", 0, 0.261, 0.25], ["K", "4a", 0, 0, 0], ["Li", "4c", 0, 0.5446, 0.25], ["I", "4c", 0, 0.9471, 0.25], ["I", "8f", 0, 0.3596, 0.5747]], "relaxed_in": "r²SCAN+rVV10", "starting_structure": "a calculated one from the Alexandria database"}, "ground_state": {"method": "r²SCAN+rVV10", "program": "dft", "energy_above_hull_meV_per_atom": 16, "magnetic_order": "none"}, "run_times": {"this_property": ["r²SCAN+rVV10 single point with band energies, 6 runs (12 atoms, 24 k-points): from 11 s (bands at 28 k-points) to 36 s (bands at 320 k-points) on 16 vCPUs, summing to 2.4 min.", "BoltzTraP2, band interpolation and Boltzmann transport (12 atoms, 11 bands, 247 irreducible k-points): 10 s on 4 vCPUs (Intel Xeon).", "Together these used 39 vCPU-minutes."]}}